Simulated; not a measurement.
{"formula": "MnRuIr2", "space_group": "I4/mmm", "property": "Mössbauer parameters", "of": {"nucleus": "193Ir"}, "method": {"name": "r²SCAN", "program": "dft", "known_error": "These runs use the DFT code's usual PAW data, as the ground state did."}, "notes": ["The hyperfine field rests on the calculated magnetic order, leaves out its orbital and dipolar parts, which can be as large, and isn't given as a value. It has hardly been tested at this nucleus, and may be several times off.", "Spin–orbit coupling is left out, which can move the gradients at and beside Ir. In our tests it moved some heavy elements' by next to nothing, and Bi's in Bi₂Se₃ by over half.", "The gradients are those of the magnetic state, whose order, uneven filling of the orbitals or slight distortion can give a site a gradient or an asymmetry that the structure's symmetry forbids.", "The remaining notes are on the crystal's structure and ground state.", "r²SCAN can give a metal moments that are too large, or that the real one lacks, and can choose the wrong order."], "structure": {"cell": {"a": 3.804, "c": 7.614}, "sites": [["Mn", "2a", 0, 0, 0], ["Ru", "2b", 0, 0, 0.5], ["Ir", "4d", 0, 0.5, 0.25]], "relaxed_in": "r²SCAN", "starting_structure": "a calculated one from the Alexandria database"}, "values": {"sites": {"Ir": {"isomer_shift_mm_per_s": 0.78, "quadrupole_splitting_mm_per_s": 0.83, "Vzz_1e21_V_per_m2": 5.4, "asymmetry": 0, "Vzz_axis": "along c", "contact_hyperfine_field_T": null}}}, "ground_state": {"method": "r²SCAN", "program": "dft", "energy_above_hull_meV_per_atom": 58, "magnetic_order": "antiferromagnetic"}, "notes_on_the_results": {"notes": ["The parameters are for atoms at rest. Velocities are for the γ ray of 73 keV. The splitting has the sign of eQVzz, for the ground level's tabulated quadrupole moment Q of +751 mb (Stone, IAEA, INDC(NDS)-0833, 2021).", "At Ir the calculation gives a contact hyperfine field of zero.", "By Löwdin's projections in the DFT code, Ir's d orbitals hold 7.94 electrons, and dxy + dx²−y² − (dxz + dyz)/2 − dz² is −0.06, with z along the axis of Vzz. These counts move charge from anions to cations, so they compare only between sites with like neighbours, and to about 0.03 electron. A positive imbalance makes Vzz more positive, but uneven p orbitals, which aren't counted, often outweigh it.", "The isomer shift is against Ir metal, from the density at the nucleus by a straight line that is fitted to the measured shifts of 7 sites. So few sites make the known error itself unsure, and five of them are complex ions, which we calculated in salts of our own choice."]}, "run_times": {"this_property": ["r²SCAN single point with electric field gradients (8 atoms, 3,584 k-points, spin-polarised): 55 s on 16 vCPUs (Intel Xeon).", "r²SCAN single point with electric field gradients on a coarser k-mesh as a check (8 atoms, 1,690 k-points, spin-polarised): 4.7 min on 4 vCPUs (Intel Xeon).", "r²SCAN single point (8 atoms, 810 k-points, spin-polarised): 57 s on 4 vCPUs (Intel Xeon).", "Together these used 37 vCPU-minutes."]}}